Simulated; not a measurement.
{"formula": "La3Ni2", "space_group": "R-3c", "property": "electric field gradients and quadrupole couplings", "method": {"name": "r²SCAN", "program": "our DFT code", "known_error": "In our tests on 74 crystals, 83 quadrupole couplings of various elements lay typically 10% from the measured ones, and within 25% four times in five, though small ones can be far off."}, "notes": ["The gradients are for atoms at rest. Vzz is the tensor's principal value of largest size. A coupling is the size of eQVzz/h, for the isotope's tabulated quadrupole moment Q (Stone, IAEA, INDC(NDS)-0833, 2021).", "The gradient at Ni is less sure than the known error says. In our repeats of gradients over 0.3 × 10²¹ V/m² that passed our other checks, our DFT code's and VASP's sizes differed by over a quarter at 17 of 48 sites of Ni and 12 of 44 of Ir, against 4% of all others."], "caution": "Some of these results are doubtful; see the notes after them.", "structure": {"cell": {"a": 6.998, "c": 19.221}, "sites": [["La", "18e", 0.3684, 0, 0.25], ["Ni", "12c", 0, 0, 0.186]], "relaxed_in": "r²SCAN", "starting_structure": "a calculated one from the Alexandria database"}, "values": {"sites": {"La": {"Vzz_1e21_V_per_m2": -9.26, "asymmetry": 0.8, "Vzz_axis": "at 74° to its shortest bond (to Ni)", "isotope": "139La", "quadrupole_coupling_size_MHz": 46.1, "highest_NQR_line_MHz": 9.21}, "Ni": {"Vzz_1e21_V_per_m2": -4.54, "asymmetry": 0.0, "isotope": "61Ni", "quadrupole_coupling_size_MHz": 17.8, "highest_NQR_line_MHz": 8.88}}}, "ground_state": {"method": "r²SCAN", "program": "our DFT code", "energy_above_hull_meV_per_atom": 47, "magnetic_order": "none"}, "notes_on_the_results": {"notes": ["At Ni, a coarser mesh of k-points may change the gradient by up to a quarter, or by 0.04 × 10²¹ V/m² where it is small.", "The remaining notes are on the crystal's structure and ground state.", "Another structure of this formula, one built by analogy with a form of Gd₃Ni₂, in space group C2/m, lies 43 meV per atom below the crystal."]}, "run_times": {"this_property": ["Our DFT code, r²SCAN single point with electric field gradients, 2 runs (10 atoms): 17 s (9×9×9 k-mesh) and 22 s (12×12×12 k-mesh) on 16 vCPUs (Intel Xeon)."]}}